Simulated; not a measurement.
{"formula": "CuAgZn5", "space_group": "P4/mmm", "property": "optical response and colour of a metal", "method": {"name": "r²SCAN", "program": "dft", "known_error": "In our tests on 21 metals, its reflectance near 633 nm missed the measured one by 4 percentage points in the median, but by 19 to 28 in copper, TiN and AuAl₂, and in an earlier test by 38 in VN."}, "notes": ["The spectrum is that of independent particles, without local fields or spin–orbit coupling. The free electrons' damping isn't calculated, but taken as 0.1 eV. The transitions between bands are smeared by 0.1 eV, and their lifetimes, which would smooth peaks and dips, are left out.", "A reflectance is a flat surface's at normal incidence, and the colour is that of its mirror reflection in daylight. They and ε are means over polarisations. The film is free-standing and has that mean ε, and the sunlight is AM1.5G. The sphere is far smaller than the wavelength, and a value for a range is a mean over photon energy. The dip is the lowest clear local minimum from 390 to 750 nm, and its place is only rough.", "The lowest plasmon is taken as the first energy at which ε₁ rises through zero with an ε₂ under 2, or under 5 if that zero is sharp. The strongest peak of energy loss can lie far higher. Over 8 eV ε₁ often grazes zero, so the plasmon can be many eV wide, and another zero could have counted. Its energy hasn't been tested against measurement."], "structure": {"cell": {"a": 4.094, "c": 6.263}, "sites": [["Cu", "1a", 0, 0, 0], ["Ag", "1b", 0, 0, 0.5], ["Zn", "1d", 0.5, 0.5, 0.5], ["Zn", "4i", 0, 0.5, 0.213]], "relaxed_in": "r²SCAN", "starting_structure": "a calculated one from the Alexandria database"}, "values": {"unscreened_plasma_energy_of_free_electrons_eV": 8.99, "least_unscreened_plasma_energy_over_polarisations_eV": 8.58, "polarisation_of_plasmon_and_onset": "none, as they are those of the mean ε", "lowest_plasmon_eV": 11.27, "interband_onset_eV": null, "reflectance_percent": {"450 nm": 66, "550 nm": 62, "633 nm": 81, "650 nm": 84}, "permittivity_at_633_nm": {"ε1": -14, "ε2": 7.4}, "dip_in_reflectance": {"wavelength_nm": 530, "reflectance_percent": 61}, "interband_ε2": {"0.5 eV": 64, "0.75 eV": 23, "1 eV": 11, "1.25 eV": 5.4, "1.5 eV": 5.2, "2 eV": 6.6, "3 eV": 11, "5 eV": 3.2}, "plasmonic_quality_−ε1/ε2_at_633_nm": 1.9, "colour_CIELAB": {"L*": 85, "a*": 9, "b*": 0, "C*": 9}, "sunlight_absorbed_by_an_opaque_piece_percent": 18, "daylight_through_a_10_nm_film_percent": 32, "width_of_hyperbolic_range_eV": 0.0, "absorption_of_a_small_sphere_in_water_um2_per_um3": {"400 to 700 nm": 16, "700 to 1350 nm": 1.4}, "mean_interband_ε2_from_800_to_2500_nm": 17}, "ground_state": {"method": "r²SCAN", "program": "dft", "energy_above_hull_meV_per_atom": 74, "magnetic_order": "none"}, "notes_on_the_results": {"notes": ["The free electrons' plasma energy is 8.99 eV (9.2 across c and 8.6 along c). With the transitions between bands, the lowest plasmon lies at 11.27 eV, where the mean ε₁ rises through zero and ε₂, with the free electrons' part, is 1.3.", "Up to 8 eV, the mean ε₂ of the transitions between bands has a local peak of 15 at 2.5 eV. It is already over 1 at 0.3 eV, the lowest energy that is looked at, so no onset is given. A clear window, in which it stays under 1 just above the plasmon, is looked for only where the plasmon lies under 5 eV.", "At 633 nm, by axis, ε is −15 + 4.6i across c and −12 + 13i along c. Depending on the polarisation, it reflects 87% across c and 69% along c, a contrast of 17 points by the unrounded values.", "The absorption of a small sphere of it in water has no strong, clear peak between 0.5 and 5 eV, but rises to 154 μm² per μm³ by 5 eV. The sphere's plasmon needs ε₁ near −3.5 and a small ε₂."]}, "run_times": {"this_property": ["r²SCAN single point with independent-particle optics (7 atoms, 576 k-points, 84 bands, k·p interpolation between the k-points): 84 s on 4 vCPUs (AMD EPYC)."]}}